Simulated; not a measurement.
{"film": "amorphous In–Ga–Zn oxide (In:Ga:Zn = 3:1:2)", "defect": "an oxygen vacancy", "method": "Plane-wave PAW DFT in VASP 6.6.1, with the potentials In_d, Ga_d_GW, Zn, O and H, at 450 eV, in a periodic amorphous cell of about 72 metal atoms, made self-consistent at the one k-point (¼, ¼, ¼). Each run begins with a rough one in PBEsol, which in a charged cell gives a BRMIX warning, as it starts from neutral atoms. Every run is a single point at a structure that r²SCAN relaxed in our DFT code, in a cell that a learned potential had quenched. A defect's structure is a minimum from a search about one site. It needn't be the lowest there, nor its charge the stable one. The cell has one defect for about 100 O, and a uniform background cancels any charge. Its O are matched to the perfect film's by the least movement, which also names any vacant site, and a distance from the defect is from the nearest of that site and its H. r²SCAN and LAK are meta-GGAs, and HSE06 is a screened hybrid. A shift is a core electron's binding energy, as XPS sees it, less its element's mean in the perfect cell. An initial-state shift has no hole, and is that of the depth of r²SCAN's 1s level, for the metals too. A shift with the hole comes from the cost in total energy of taking an electron from one atom's O 1s, In 3d, Ga 2p or Zn 2p shell and out of the cell, while the valence electrons relax, without spin, and the atoms and the other core electrons are held. That cost less the 1s level's depth is set against its mean over eight O, or two atoms of that metal, drawn at random from the perfect cell, and the difference is added to the initial-state shift. A defect's cell is aligned with the perfect one on the levels of the half of the atoms that lie furthest from the defect. The atoms described are any hydroxyl's O, the nearest metal to any H on metal and, where electrons are trapped, the nearby metal or pair of metals whose spheres gain most s electrons in r²SCAN. Beside an H, those must also match the metals that hold the electrons in our DFT code. If that leaves no O or no metal, the most changed one is added, which is that within 4 Å whose 1s level the defect moves most, up or down. In, Ga and Zn count as bonded to O within 2.65, 2.35 and 2.5 Å, and to H within 2.45, 2.2 and 2.25, and H to O within 1.3.", "film's_making": "The film is modelled by 7 cubic, periodic and stoichiometric cells of 168 atoms, with no surface and no hydrogen of their own. A learned potential cooled each from a melt, at 10 K/ps from 1,900 to 700 K, at no pressure. 1 more of this film's cells was dropped for beginning to crystallise. r²SCAN relaxed the cells to zero pressure, though a cube keeps a shear stress of about 1 GPa, and aged them: it put a vacancy (neutral, and +2) or a proton at each O, or a hydride beside each metal atom, relaxed, undid that and relaxed again, and kept any form that was over 0.04 eV lower with no O–O or metal–metal bond. A wider search can still find lower ones. A sputtered or ALD film isn't made so, and its structure may differ.", "known_errors": "An initial-state shift can have the wrong sign beside a defect: in our first 450 or so defects, r²SCAN's hole added 0.4 to 1.0 eV at a hydroxyl, and took 0.3 to 1.0 eV from a metal with trapped electrons, 0.2 ± 0.1 from a hydride's metal and 0.1 ± 0.2 from an O beside a vacancy. Beside a charged defect that was alone, with no free carriers, the shifts would be roughly 0.2 eV higher for each positive charge and lower for each negative one, which can be 100% of them, and that isn't added. The few drawn atoms leave the zero of the shifts with a hole unsure by about 0.04 eV, or 8% of a shift of 0.5 eV. In five defects' cells, a cutoff of 600 eV or four k-points moved r²SCAN's shifts by at most 0.01 eV, or 2% of their mean size. Between gases, such shifts were within about 5% of those of PySCF with all electrons, though each metal had only two or three gases. No larger cell was tried, and no second code has repeated a film.", "lab_check": "Against hydroxyls' measured O 1s shifts in eight crystalline hydroxides and oxyhydroxides, r²SCAN's were 14% (0.16 eV) off on average, mostly too small, which passes our bar of 25%. LAK's and HSE06's were 12% off. In amorphous InGaZnO₄, ZnGa₂O₄ and ZnAl₂O₄, seven separations of O 1s from a metal's line, less the same in that metal's own oxide, were 92% (0.23 eV) off in r²SCAN, which misses that bar, though the sources themselves scatter by 0.1 to 0.3 eV. The shifts of metal–metal bonds in GaSe and InSe had the right sign and were 33% too small, but are too few for a test. No shift at a vacancy or a hydride was checked.", "series": "XPS shifts: oxygen vacancies in amorphous In–Ga–Zn oxide (In:Ga:Zn = 3:1:2)", "cell": {"name": "cell 1, site 120", "atoms_with_no_defect": "In36 Ga12 Zn24 O96", "side_Å": 12.97, "film's_density_g/cm³": 6.19}, "charge": "0", "metals_about_the_vacant_site_in_the_perfect_film": "In2Zn2", "atoms_within_4_Å_of_the_defect_or_described_below,_by_their_numbers_in_this_cell,_xyz_in_Å": "the vacant site: 0.00 0.00 0.00; Zn 64: -1.44 0.26 -0.86; In 34: 1.38 0.63 -1.29; Zn 51: -0.74 -1.83 1.14; O 107: -1.55 -1.70 -0.78; In 25: -0.54 2.20 1.11; O 116: -2.31 1.13 0.63; O 158: 1.14 2.62 -0.08; O 86: 0.11 1.07 2.69; O 144: 0.56 -0.93 -2.72; O 123: 0.71 -1.46 2.51; O 103: 2.80 0.64 1.39; In 28: 0.05 -2.84 -1.51; Ga 40: 1.71 0.13 2.77; O 163: -1.91 1.46 -2.45; O 142: 3.29 -0.24 -1.11; Zn 67: -0.78 0.26 -3.44; O 140: -2.21 -1.49 2.33; O 138: -0.17 -3.63 0.51; Zn 48: 2.84 2.55 0.95", "about_this_form": ["In r²SCAN this form's highest filled level lies over the conduction edge or within 0.3 eV of it, so in a larger cell the band may take its electrons."], "atoms": [{"line": "O 1s of atom 107", "is": "the most changed O within 4 Å", "neighbours_(and_how_many_O_each_metal_has)": "Zn at 1.97 Å (3 O), Zn at 2.00 Å (4 O), Zn at 2.09 Å (4 O), In at 2.10 Å (5 O)", "from_the_defect_Å": 2.43, "in_the_perfect_film": "Zn at 1.89 Å (4 O), Zn at 1.92 Å (4 O), In at 2.04 Å (5 O)", "moved_from_there_Å": 0.72, "initial-state_shift_in_r²SCAN_eV": 0.56, "of_which_the_change_from_the_perfect_film_eV": 0.7, "shift_with_the_hole_eV": {"r²SCAN": 0.3, "LAK": 0.24, "HSE06": 0.26}}, {"line": "In 3d of atom 34", "is": "a metal with a share of the trapped electrons", "neighbours": "O at 2.11, 2.19, 2.27 and 2.34 Å; nearest metal Zn at 2.88 Å", "from_the_defect_Å": 1.99, "in_the_perfect_film": "O at 2.08, 2.11, 2.16, 2.16 and 2.23 Å; nearest metal Zn at 3.18 Å", "moved_from_there_Å": 0.16, "s_electrons_gained_in_r²SCAN": 0.13, "initial-state_shift_in_r²SCAN_eV": 0.27, "of_which_the_change_from_the_perfect_film_eV": 0.26, "shift_with_the_hole_eV": {"r²SCAN": -0.54, "LAK": -0.56, "HSE06": -0.68}}], "other_atoms_within_4_Å": {"columns": "the atom (and its neighbours), its distance from the defect in Å, its initial-state shift in r²SCAN, and the change in that from the perfect film, in eV", "rows": ["Zn 64 (3 O, was 4 O) 1.70 1.01 0.78", "Zn 51 (4 O) 2.28 0.62 0.47", "In 25 (5 O, was 6 O) 2.52 -0.14 0.15", "O 116 (In3Zn) 2.65 0.26 0.19", "O 158 (In3Zn) 2.86 0.08 -0.03", "O 86 (In3Ga, was In2Ga) 2.89 0.14 0.16", "O 144 (In3Zn) 2.92 0.07 0.12", "O 123 (InGaZn2) 2.99 0.49 0.17", "O 103 (Ga2Zn) 3.19 0.08 -0.04", "In 28 (5 O) 3.22 0.37 0.12", "Ga 40 (4 O) 3.25 0.12 0.15", "O 163 (Zn4) 3.43 0.57 0.15", "O 142 (In2Ga) 3.48 -0.32 -0.05", "Zn 67 (4 O) 3.54 0.39 0.27", "O 140 (In2Zn) 3.54 0.05 0.16", "O 138 (In2Zn2) 3.67 0.42 -0.10", "Zn 48 (4 O) 3.94 0.13 -0.06"]}, "initial-state_shifts_in_r²SCAN_of_the_cell's_95_O": {"mean_change_from_the_perfect_film_of_the_11_within_4_Å_eV": 0.13, "greatest_eV": {"here": 0.81, "at_the_same_sites_in_the_perfect_film": 0.81}, "number_over_+0.8_eV": {"here": 1, "at_the_same_sites_in_the_perfect_film": 1}}, "mean_seconds_for_one_hole_on_16_vCPUs,_with_the_last_two_starting_from_r²SCAN's_orbitals": {"the start in PBEsol": 248, "r²SCAN": 372, "LAK": 599, "HSE06": 2700}, "run_times": ["r²SCAN ground state, with core levels and field gradients, in VASP, 2 runs (167 to 168 atoms): 529 s each on 16 vCPUs (AMD EPYC, Intel Xeon).", "single points with a core hole in r²SCAN, then LAK, then HSE06, in VASP, 2 runs (167 atoms): 3,513 to 4,329 s each on 16 vCPUs (AMD EPYC, Intel Xeon).", "LAK ground state, with core levels and field gradients, in VASP (167 atoms): 568 s on 16 vCPUs (Intel Xeon).", "HSE06 ground state, with core levels and field gradients, in VASP (167 atoms): 3,145 s on 16 vCPUs (AMD EPYC)."]}